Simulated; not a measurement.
{"material": "amorphous Hf₃₉La₂₆Al₂₄Ta₁₁ oxide", "nominal_atomic_percent": {"Al": 8.56, "Hf": 13.9, "La": 9.27, "O": 64.35, "Ta": 3.92}, "how_its_cells_were_made": "The learned potential PET-MAD-S 1.6 cooled 6 melts of about 101 atoms (starting temperature 4200 to 4500 K) at 93 to 98 K/ps, with its pressure corrected to DFT's, to 45% of their starting temperature, and then to 300 K in a few ps. VASP, in r²SCAN+rVV10 without spin, then relaxed each glass's atoms and volume at 0 K. Springs kept the hot anions from pairing. So fast a quench leaves more disorder than a real glass has, and the composition may really crystallise or unmix.", "cell": "Number 5 of 6. One cell's values scatter about the glass's.", "atoms_in_the_cell": {"Al": 8, "Hf": 14, "La": 10, "O": 65, "Ta": 4}, "structure": {"method": "A learned potential's quench, last relaxed in r²SCAN+rVV10 by our DFT code.", "cubic_cell_side_angstrom": 10.932, "positions_angstrom": {"Al": [[3.29, 0.27, 1.21], [8.96, 6.11, 2.27], [4.39, 2.24, 3.12], [10.3, 10.9, 8.8], [4.92, 2.44, 10.26], [3.7, 4.61, 1.6], [3.34, 10.81, 4.47], [2.86, 7.41, 8.58]], "Hf": [[7.65, 4.83, 7.63], [10.64, 3.84, 8.61], [9.65, 7.87, 8.16], [6.57, 4.4, 1.54], [8.85, 9.73, 0.47], [2.35, 5.33, 6.49], [10.69, 8.34, 2.8], [1.84, 1.57, 9.66], [9.86, 5.73, 5.31], [1.28, 9.51, 0.01], [8.76, 2.63, 5.26], [1.23, 1.89, 6.46], [9.4, 3.44, 2.1], [7.89, 6.7, 10.75]], "La": [[3.32, 7.9, 2.73], [1.3, 8.95, 5.91], [5.24, 1.59, 6.96], [5.88, 4.91, 4.74], [1.05, 5.9, 0.08], [6.93, 0.67, 2.83], [8.71, 10.27, 5.92], [5.53, 8.32, 6.49], [5.41, 9.88, 10.01], [0.47, 0.76, 3.16]], "O": [[9.72, 0.7, 10.58], [8.6, 5.0, 0.78], [7.98, 4.6, 3.13], [8.54, 0.54, 8.42], [8.31, 6.39, 8.85], [1.51, 2.75, 4.61], [7.24, 6.74, 1.97], [10.63, 7.07, 6.58], [6.22, 5.53, 10.6], [1.17, 3.86, 7.16], [2.66, 10.6, 2.85], [0.11, 1.69, 8.27], [5.45, 9.09, 2.18], [1.07, 5.44, 4.89], [2.79, 1.64, 7.76], [9.01, 1.8, 3.25], [1.15, 10.66, 9.26], [5.03, 5.39, 2.44], [10.64, 5.27, 2.23], [4.52, 7.61, 9.11], [1.59, 7.97, 9.57], [3.78, 9.23, 4.99], [9.34, 7.03, 3.77], [7.82, 2.63, 0.9], [10.1, 3.92, 4.22], [10.69, 9.94, 1.49], [3.77, 1.14, 10.39], [6.87, 9.41, 4.68], [4.73, 0.97, 1.94], [1.63, 0.68, 0.67], [8.61, 3.36, 9.14], [3.5, 5.53, 0.06], [9.5, 4.16, 6.77], [6.24, 1.62, 9.43], [1.36, 7.9, 3.9], [5.34, 10.32, 7.69], [1.29, 7.92, 1.35], [2.85, 5.62, 8.55], [0.4, 2.88, 2.09], [7.39, 1.15, 5.24], [10.19, 1.43, 5.77], [10.0, 9.14, 9.8], [8.21, 9.42, 2.41], [4.63, 3.61, 8.98], [2.84, 7.38, 6.81], [10.49, 9.71, 7.4], [2.29, 5.5, 2.35], [5.79, 5.69, 7.74], [4.38, 1.28, 4.64], [10.72, 5.75, 9.08], [5.58, 7.2, 4.29], [5.97, 3.02, 3.2], [3.32, 9.58, 0.4], [3.83, 4.47, 5.7], [6.94, 3.35, 6.44], [10.45, 9.74, 4.25], [7.31, 0.13, 0.3], [9.51, 7.45, 1.03], [1.01, 3.4, 10.1], [7.33, 8.57, 10.54], [4.94, 3.42, 0.74], [7.89, 5.88, 5.91], [1.85, 0.26, 5.38], [8.02, 8.51, 7.3], [3.05, 3.24, 2.63]], "Ta": [[6.73, 8.26, 3.14], [4.66, 5.47, 9.36], [1.22, 4.17, 3.35], [8.11, 1.62, 9.98]]}}, "density": {"method": "The volume that VASP's r²SCAN+rVV10 gave after the learned potential's quench.", "known_error": "It was 4% from the measured density (root mean square) in 45 oxide glasses and dense films.", "g_per_cm3": 7.46}, "thermal_conductivity": {"method": "Calculated by the harmonic theory of Allen and Feldman, in r²SCAN+rVV10 without spin, by our plane-wave PAW DFT code. That relaxed the cell's atoms again at its volume, to 0.003 eV/Å, and found its force constants by perturbation theory, at 500 eV and Γ. They were interpolated to 4×4×4 wavevectors, with the long-ranged forces of the Born charges. A mode's diffusivity sums its couplings to the others by the heat flux, and we gave that sum's delta function a Gaussian's standard deviation of 1.1 meV, which is four spacings of the lower half of the modes. The modes have Bose–Einstein statistics, and the structure is frozen at every temperature. Anharmonicity, the long free paths of sound waves, any electrons' heat and a film's interfaces are left out.", "known_error": "It usually reads low, and it failed its check on films. For about 55 bulk oxide glasses at room temperature, it gave a median 0.8 of the measured value, and 0.65 to 1.1 for eight in ten. About a quarter of those were measured as diffusivities, which we multiplied by our own heat capacities. For 19 oxide and nitride films the median was 0.8 too, but that range was 0.5 to 1.6, and it predicted the changes between one laboratory's films no better than assuming none. In–Zn and In–Ga–Zn oxides read 0.45 to 0.75, and no oxide of Hf or Zr could be checked. Other temperatures are nearly unchecked, and the cold values can be much lower still, as Si₃N₄'s was at 100 K.", "at_300_k_w_per_m_k": 0.776, "along_x_y_and_z_at_300_k_w_per_m_k": [0.762, 0.789, 0.778], "by_temperature_w_per_m_k": {"100 K": 0.372, "150 K": 0.52, "200 K": 0.634, "250 K": 0.717, "300 K": 0.776, "400 K": 0.85, "500 K": 0.891, "600 K": 0.915}}, "dielectric_response": {"method": "Perturbation theory in r²SCAN+rVV10 by our DFT code, on a shifted 2×2×2 mesh, with the ions' part from the harmonic modes at Γ. One soft mode can dominate that part in a cell.", "known_error": "These weren't themselves checked against measurements. In 356 oxide cells both constants were a median 2% above those of a method in VASP, whose static constant erred by about 25% against measured oxides. That one was 1.6 to 1.8 times too high for five of nine films with much La or Zr, and only 0.4 to 0.6 of the four highest measured constants, those of Nb₂O₅, SrTa₂O₆, LaLuO₃ and a bismuth borate.", "electronic_dielectric_constant": 4.12, "static_dielectric_constant": 20.6, "mean_born_charges_e": {"Al": 2.8, "Hf": 4.81, "La": 4.26, "O": -2.4, "Ta": 5.87}}, "run_times": ["r²SCAN+rVV10 relaxation, perturbation theory with a field and Allen–Feldman sums in our DFT code (101 atoms): 636 s on 16 vCPUs (AMD EPYC)."]}